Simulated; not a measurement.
{"formula": "Ba3SrO4", "space_group": "Cmmm", "property": "Seebeck coefficient against doping and temperature", "of": {"carriers": "holes"}, "method": {"name": "Boltzmann equation at a constant relaxation time, on HSE06's bands with spin–orbit coupling, as our own script fitted them to its levels and r²SCAN's", "program": "The DFT code and BoltzTraP2 26.3.1"}, "notes": ["BoltzTraP2 interpolated the bands from 278 k-points that symmetry leaves distinct, and misses further points near the edges by about 2 meV.", "Each mass is that of one parabolic band with as many holes and the same conductivity or Seebeck coefficient.", "The values without an axis are for grains of all orientations side by side.", "While one sign of carrier conducts, the coefficient depends on how the relaxation time changes with energy, and not on its length. The second set of values has scattering in proportion to the density of states, which in doped crystals missed measurements by more, nearly always falling short, and sometimes had the wrong sign.", "Doping only moves the Fermi level in the static crystal's bands, which is crude at 10²¹ per cm³. Phonon drag and polarons are left out, and whether the crystal can be so doped or so heated isn't calculated.", "The remaining notes are on the crystal's structure and ground state.", "The gap in r²SCAN is typically 20 to 30% too narrow, by our tests."], "caution": "Some of these results are doubtful; see the notes after them.", "values": {"net_doping_per_cm3": [1e+18, 1e+19, 1e+20, 1e+21], "seebeck_coefficient_microvolt_per_K": {"300 K": [576, 380, 203, 82], "600 K": [705, 508, 315, 154], "900 K": [780, 582, 386, 207]}, "seebeck_coefficient_with_scattering_by_density_of_states_microvolt_per_K": {"300 K": [488, 294, 124, 38], "600 K": [608, 410, 222, 76], "900 K": [678, 480, 286, 116]}, "seebeck_coefficient_by_axis_microvolt_per_K": {"a": {"300 K": [577, 381, 203, 78], "600 K": [699, 501, 308, 142], "900 K": [766, 568, 372, 191]}, "b": {"300 K": [583, 388, 218, 130], "600 K": [804, 607, 417, 258], "900 K": [894, 696, 498, 304]}, "c": {"300 K": [576, 380, 202, 80], "600 K": [699, 501, 308, 143], "900 K": [767, 569, 372, 192]}}, "conductivity_over_relaxation_time_1e18_per_ohm_m_s": {"300 K": [0.025, 0.25, 2.4, 23], "600 K": [0.023, 0.23, 2.3, 22], "900 K": [0.021, 0.21, 2.1, 20]}, "conductivity_over_relaxation_time_by_axis_1e18_per_ohm_m_s": {"a": {"300 K": [0.036, 0.36, 3.5, 32], "600 K": [0.033, 0.32, 3.2, 29], "900 K": [0.028, 0.28, 2.8, 26]}, "b": {"300 K": [0.0034, 0.033, 0.32, 4.1], "600 K": [0.0045, 0.045, 0.46, 6.3], "900 K": [0.0069, 0.07, 0.71, 8.5]}, "c": {"300 K": [0.036, 0.36, 3.5, 32], "600 K": [0.032, 0.32, 3.2, 29], "900 K": [0.028, 0.28, 2.8, 26]}}, "fermi_level_below_the_valence_band_top_eV": {"300 K": [-0.1, -0.04, 0.03, 0.16], "600 K": [-0.27, -0.15, -0.03, 0.13], "900 K": [-0.48, -0.3, -0.12, 0.09]}, "conductivity_mass_in_electron_masses": {"300 K": [1.1, 1.1, 1.2, 1.3], "600 K": [1.2, 1.2, 1.2, 1.3], "900 K": [1.3, 1.3, 1.3, 1.4]}, "seebeck_mass_in_electron_masses": {"300 K": [1.9, 1.9, 2.1, 2.9], "600 K": [2.6, 2.6, 2.7, 3.2], "900 K": [3.1, 3.1, 3.1, 3.4]}, "highest_power_factor_over_relaxation_time_1e10_W_per_m_K2_s": {"300 K": 15, "600 K": 51, "900 K": 86}, "doping_at_that_power_factor_per_cm3": {"300 K": 1e+21, "600 K": 1e+21, "900 K": 1e+21}, "seebeck_coefficient_at_that_power_factor_microvolt_per_K": {"300 K": 82, "600 K": 154, "900 K": 207}, "with_a_coefficient_of_at_least_100_microvolt_per_K": {"highest_power_factor_over_relaxation_time_1e10_W_per_m_K2_s": {"300 K": 15}, "doping_at_that_power_factor_per_cm3": {"300 K": 6e+20}, "seebeck_coefficient_at_that_power_factor_microvolt_per_K": {"300 K": 100}}, "gap_of_these_bands_eV": 3.3}, "structure": {"cell": {"a": 7.719, "b": 10.903, "c": 3.853}, "sites": [["Ba", "2a", 0, 0, 0], ["Ba", "4f", 0.25, 0.25, 0.5], ["Sr", "2b", 0.5, 0, 0], ["O", "4h", 0.2595, 0, 0.5], ["O", "4i", 0, 0.2559, 0]], "relaxed_in": "r²SCAN", "starting_structure": "a calculated one from the Alexandria database"}, "ground_state": {"method": "r²SCAN", "program": "dft", "energy_above_hull_meV_per_atom": 24, "magnetic_order": "none"}, "notes_on_the_results": {"notes": ["The bands are r²SCAN's, corrected by a fit to HSE06's own levels at 50 k-points. Near the edges the fit misses a point that is left out of it by about 3 meV, on average.", "The bands have a gap of 3.30 eV, against a gap of 2.35 eV in r²SCAN with spin–orbit coupling.", "Within 0.3 eV of their top, the valence bands have maxima at the zone-boundary point k = (0, 1, 0.5) (one valley), at the zone-boundary point k = (0, 1, 0.5) (one valley, 0.10 eV lower) and at Γ (one valley, 0.23 eV lower). Here k is in the reciprocal axes of the conventional cell. Valleys with a barrier of under 15 meV between them count as one.", "The highest power factor is sought among the dopings of 10¹⁷ to 10²¹ per cm³ that give the coefficient the carriers' own sign, and leave the Fermi level within 0.5 eV of the gap. At 300, 600 and 900 K it is still rising at one of those limits. At 300 K its coefficient is under 100 μV/K in size, so the carriers' own conduction of heat would leave a poor thermoelectric."], "on_the_method": {"known_error": "In our only tests with gaps over 1 eV in r²SCAN, on three oxides and TiCoSb, whose gaps reach 2.2 eV, it fell short of all 14 measured coefficients, typically by a third."}}, "run_times": {"this_property": ["r²SCAN+SOC single point with band energies, 3 runs (8 atoms, 54 k-points): from 14 s (bands at 48 k-points) to 29 s (bands at 198 k-points) on 16 vCPUs (AMD EPYC), summing to 57 s.", "r²SCAN+SOC single point with band energies, 2 runs (8 atoms, 54 k-points): 17 s (bands at 5 k-points) and 26 s (bands at 12 k-points) on 4 vCPUs (AMD EPYC).", "Gaussian-process model of a hybrid's correction to the bands, 3 runs: 2 s each on 4 vCPUs (AMD EPYC), summing to 6 s.", "HSE06+SOC single point with band energies, 2 runs (8 atoms, 45 k-points, light settings): 62 s (bands at 21 k-points) and 67 s (bands at 17 k-points) on 16 vCPUs (AMD EPYC).", "BoltzTraP2, band interpolation and Boltzmann transport (8 atoms, 9 bands, 278 irreducible k-points): 6 s on 4 vCPUs (AMD EPYC).", "BoltzTraP2, band interpolation and search for valleys (8 atoms, 9 bands, 278 irreducible k-points): 4 s on 4 vCPUs (AMD EPYC).", "Together these used 54 vCPU-minutes."]}}